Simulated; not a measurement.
{"material": "amorphous Si₂N₂O", "defect": "O in place of N", "method": "These results are calculated by density functional theory, in the hybrid HSE06 unless a key names another functional. The film is modelled by 6 periodic cells, with no surface, which were chosen from 32 for a low energy, a wide gap and few dangling bonds. First the learned potential PET-MAD-S 1.6 quenched 1 from the melt at about 60 K/ps, with springs to keep hot anions from pairing; learned NEP potentials quenched 5 from the melt at about 4 K/ps and a chosen density, with springs against gas molecules, and the learned PET-MAD-S 1.6 annealed those. r²SCAN then aged each by keeping whichever of over 100 local disturbances lowered it, and r²SCAN+rVV10 relaxed it to zero stress. Plain r²SCAN then relaxed its atoms once more. Each site is a random N atom of a cell. The film only relaxes about the defect, and isn't melted or annealed with it, so an impurity that was there during growth may be bonded otherwise. Our plane-wave PAW DFT code relaxed each charge at fixed volume and spin, first in r²SCAN (500 eV) from distorted starts and from the neighbouring charges' structures, and then in HSE06 (450 eV) from the best of those, at the k-point (¼, ¼, ¼), with Γ too for the band edges. Spin–orbit coupling and zero-point motion are left out. Charged cells have Kumagai and Oba's correction, and vertical levels that of Gake et al., both in our own code, with the film's dielectric constants from perturbation theory in r²SCAN, at Γ in one to three of its cells.", "known_error": "In our tests, mostly on vacancies, H and main-group guests in oxides and nitrides, a site's thermodynamic level in HSE06 moved by 0.05 eV in VASP at the same structures (root mean square), by 0.2 in a cell four times as large, and by 0.2 with 60% more starts, which moved a mean of six sites by 0.1. Most hardly moved, and a few by 1 eV or more. Those starts moved HSE06's vertical levels by 0.4 eV, and formation energies in both HSE06 and r²SCAN by 0.2, apart from two sites in Si₃N₄. Where we compared them, HSE06's gaps of such cells lay from about 1.5 eV under measured ones (SiO₂ and AlN) to about 1 over (Nb₂O₅), so whether a level near an edge is in a real film's gap isn't settled.", "check_against_measurements": "We found no measured level of an identified defect in an amorphous nitride. In HSE06, eleven vertical levels in amorphous oxides were 0.9 eV from measured absorption, photoemission and detrapping energies (root mean square), which misses our bar of 0.6, though an absorption also has the attraction that these leave out. The error in a change was 1.2 eV, against 2.1 for predicting none. HSE06's thermodynamic levels in two silicate glasses failed against redox potentials in melts: under 80% of pairs were in order, and changes were worse than predicting none. A melt compensates each charge and these cells don't, and the errors follow the defect's charge, by about 1 eV for each unit.", "warnings": ["Some of these results are doubtful; see the notes after them."], "definitions": "A level is the Fermi level at which two relaxed charges are equal in energy, whatever barrier lies between them. A vertical level keeps the atoms of its first charge, and has no attraction between electron and hole. Each method's edges are its own highest filled and lowest empty levels of the same cell with nothing added. They can be tail states, and they and the film's own traps can lie on the miscoordinated atoms that a fast quench leaves. U is the level at which a charge gains an electron less that at which it loses one. It is given only at sites where every carrier is on or beside the defect, so its mean needn't be the difference of the mean levels. A carrier counts as spread if under about half of it lies in a sphere of 15 atoms' volume. So small a cell can't hold a shallow, hydrogen-like state. A state with no unpaired electron is spin-restricted. Each method has its own state of each charge, which is the lowest that it found, except that one with a spread carrier has to be 0.7 eV lower to count, and one with a carrier trapped elsewhere 0.5 eV. Charges that weren't tried can be lower, as the film itself can trap further carriers. A bond is any contact within 0.45 Å of the covalent radii's sum that no third atom bridges at over 80°. Formation energies have the Fermi level at the method's own valence edge, and exchange atoms with O₂ molecules and N₂ molecules. They leave out what the glass itself gained, where undoing the defect shows a gain. An atom's spin or share is that in its Voronoi cell.", "charges_tried": ["+1", "0", "−1"], "site": "1 of 6", "place_angstrom": [4.67, 9.4, 4.94], "bonds_of_the_N_that_was_there_in_r2scan": "Si at 1.75, Si at 1.76, Si at 1.77 Å", "the_host_cells_atoms_by_number_of_bonds_in_r2scan": {"N": {"3": 44}, "O": {"2": 22}, "Si": {"4": 44}}, "structure_before_relaxing_made_from_the_r2scan_host": {"lattice_angstrom": [[11.022, -0.137, 0.061], [-0.137, 10.921, 0.035], [0.061, 0.035, 10.791]], "positions_angstrom": {"N1": [3.45, 0.89, 3.95], "N2": [7.99, 3.3, 9.17], "N3": [1.53, 9.65, 4.34], "N4": [6.12, 5.06, 7.89], "N5": [3.49, 0.44, 9.02], "N6": [10.26, 2.83, 3.14], "N7": [5.55, 7.4, 6.23], "N8": [6.37, 1.04, 4.39], "N9": [5.03, 4.61, 10.49], "N10": [3.64, 9.05, 10.58], "N11": [4.93, 0.68, 6.58], "N12": [4.88, 2.7, 8.5], "N13": [4.54, 2.79, 2.05], "N14": [6.62, 2.12, 0.44], "N15": [1.38, 8.79, 1.58], "N16": [0.16, 9.2, 6.72], "N17": [6.08, 4.74, 2.17], "N18": [4.64, 6.94, 9.14], "N19": [0.5, 1.02, 10.42], "N20": [1.73, 7.89, 9.53], "N21": [10.86, 1.03, 7.78], "N22": [0.22, 6.28, 5.93], "N23": [6.95, 2.76, 6.6], "N24": [2.53, 2.38, 7.16], "N25": [7.3, 9.43, 4.46], "N26": [10.36, 9.59, 9.31], "N27": [8.84, 5.11, 7.34], "N28": [10.56, 7.89, 3.03], "N29": [3.05, 0.75, 0.91], "N30": [2.53, 7.8, 6.18], "N31": [8.3, 6.75, 2.13], "N32": [10.37, 7.36, 0.24], "N33": [9.1, 0.98, 10.05], "N34": [9.21, 7.87, 5.26], "N35": [0.75, 1.43, 5.12], "N36": [8.6, 5.72, 10.04], "N37": [2.05, 6.96, 3.7], "N38": [0.64, 3.85, 7.04], "N39": [9.26, 0.19, 4.24], "N40": [9.79, 4.44, 0.94], "N41": [3.1, 6.57, 0.95], "N42": [4.09, 9.12, 7.78], "N43": [10.11, 7.2, 8.21], "O44": [8.88, 10.09, 6.84], "O45": [9.87, 9.85, 1.2], "O46": [10.54, 3.34, 9.5], "O47": [2.37, 10.61, 6.56], "O48": [6.84, 0.93, 8.58], "O49": [6.06, 7.17, 3.55], "O50": [3.49, 4.93, 3.18], "O51": [5.25, 3.57, 4.64], "O52": [3.29, 4.76, 8.22], "O53": [2.64, 5.07, 5.75], "O54": [0.96, 5.16, 2.22], "O55": [7.74, 3.3, 3.99], "O56": [2.48, 2.73, 9.91], "O57": [1.22, 2.88, 1.32], "O58": [0.76, 0.7, 2.84], "O59": [7.61, 0.08, 2.02], "O60": [5.17, 0.2, 2.26], "O61": [9.73, 3.52, 5.61], "O62": [5.55, 10.76, 10.72], "O63": [5.86, 6.99, 0.84], "O64": [9.43, 5.41, 3.97], "O65": [7.38, 7.38, 8.23], "Si66": [5.92, 6.76, 7.84], "Si67": [9.25, 3.81, 4.11], "Si68": [10.39, 4.69, 6.56], "Si69": [5.65, 3.52, 0.91], "Si70": [5.9, 1.73, 7.52], "Si71": [6.59, 2.67, 4.93], "Si72": [6.59, 6.4, 2.18], "Si73": [6.31, 0.56, 1.16], "Si74": [4.82, 4.06, 3.15], "Si75": [1.79, 0.45, 4.12], "Si76": [10.37, 7.54, 6.53], "Si77": [-0.01, 8.1, 9.4], "Si78": [3.89, 10.71, 10.58], "Si79": [7.62, 0.06, 3.66], "Si80": [3.29, 2.1, 8.67], "Si81": [8.79, 9.6, 5.28], "Si82": [3.92, 1.23, 2.32], "Si83": [9.26, 6.14, 0.75], "Si84": [4.81, 4.37, 8.78], "Si85": [4.87, 0.24, 4.88], "Si86": [9.22, 4.12, 10.12], "Si87": [6.03, 8.3, 4.73], "Si88": [10.08, 10.69, 10.61], "Si89": [1.87, 6.44, 5.35], "Si90": [4.15, 8.36, 6.25], "Si91": [1.65, 9.28, 5.99], "Si92": [9.28, 7.0, 3.66], "Si93": [0.86, 2.12, 6.69], "Si94": [7.5, 4.04, 7.65], "Si95": [10.61, 1.26, 3.86], "Si96": [2.34, 4.12, 7.06], "Si97": [3.67, 10.72, 7.55], "Si98": [4.69, 6.29, 10.82], "Si99": [10.53, 1.73, 9.34], "Si100": [10.69, 8.48, 1.47], "Si101": [2.33, 8.04, 0.41], "Si102": [8.66, 6.42, 8.5], "Si103": [7.6, 1.76, 9.76], "Si104": [0.05, 3.86, 1.82], "Si105": [10.28, 10.24, 7.7], "Si106": [1.23, 8.39, 3.25], "Si107": [1.76, 1.75, 0.3], "Si108": [2.42, 5.86, 2.42], "Si109": [3.47, 8.23, 9.07], "O110": [4.67, 9.4, 4.94]}}, "gap_in_hse06_ev": 5.14, "gap_in_r2scan_ev": 4.16, "levels": [{"charges": "+1/0", "above_valence_edge_in_hse06_ev": 2.88, "below_conduction_edge_in_hse06_ev": 2.26, "above_valence_edge_in_r2scan_ev": 2.11, "notes_on_hse06": ["Here a carrier lies mainly on the film's atoms beyond the defect's first neighbours at charge 0, in a trap that the film has anyway or that the defect made."]}, {"charges": "0/−1", "above_valence_edge_in_hse06_ev": 2.2, "below_conduction_edge_in_hse06_ev": 2.93, "above_valence_edge_in_r2scan_ev": 1.63, "notes_on_hse06": ["Here a carrier lies mainly on the film's atoms beyond the defect's first neighbours at charge 0 and −1, in a trap that the film has anyway or that the defect made."]}, {"charges": "+1/−1", "above_valence_edge_in_hse06_ev": 2.54, "below_conduction_edge_in_hse06_ev": 2.59, "above_valence_edge_in_r2scan_ev": 1.87, "notes_on_hse06": ["Here a carrier lies mainly on the film's atoms beyond the defect's first neighbours at charge −1, in a trap that the film has anyway or that the defect made."]}], "states_in_hse06": [{"charge": "+1", "unpaired_electrons": 0, "lowest_of_the_charges_tried_at_fermi_levels": "below 2.54 eV", "formation_energy_in_hse06_ev": -3.72, "formation_energy_in_r2scan_ev": -3.06, "correction_included_in_hse06_ev": 0.27, "bonds_of_the_added_O": "Si at 1.78, Si at 1.82, Si at 1.88 Å", "unpaired_electrons_tried_in_either_method": [0], "starts": {"HSE06": 2, "r²SCAN": 10}, "largest_force_ev_per_angstrom": 0.033}, {"charge": "0", "unpaired_electrons": 1, "carriers": "some trapped elsewhere in the film", "formation_energy_in_hse06_ev": -0.84, "formation_energy_in_r2scan_ev": -0.95, "bonds_of_the_added_O": "Si at 1.65, Si at 1.67 Å", "atoms_with_most_spin": [{"atom": "Si87", "spin": 0.4, "from_the_added_atom_angstrom": 2.8, "bonds": "O at 1.64, N at 1.74, N at 1.80 Å"}, {"atom": "N34", "spin": 0.16, "from_the_added_atom_angstrom": 5.1, "bonds": "Si at 1.74, Si at 1.76, Si at 1.89 Å"}, {"atom": "Si92", "spin": 0.14, "from_the_added_atom_angstrom": 5.5, "bonds": "O at 1.64, N at 1.71, N at 1.87, N at 1.89 Å"}], "other_minima": [{"uncorrected_energy_over_this_in_hse06_ev": 0.64, "unpaired_electrons": 1, "carriers": "on or beside the defect"}, {"uncorrected_energy_over_this_in_hse06_ev": 0.73, "unpaired_electrons": 1}], "unpaired_electrons_tried_in_either_method": [1], "starts": {"HSE06": 4, "r²SCAN": 18}, "largest_force_ev_per_angstrom": 0.014, "relaxed_positions_of_atoms_that_moved_over_0.15_angstrom": {"N16": [0.28, 9.18, 6.82], "N30": [2.65, 7.82, 6.1], "N34": [9.31, 7.96, 5.34], "O49": [5.96, 7.11, 3.45], "Si87": [6.68, 7.77, 4.76], "Si90": [4.27, 8.42, 6.17], "O110": [4.53, 9.6, 5.04]}}, {"charge": "−1", "unpaired_electrons": 0, "carriers": "some trapped elsewhere in the film", "lowest_of_the_charges_tried_at_fermi_levels": "above 2.54 eV", "formation_energy_in_hse06_ev": 1.36, "formation_energy_in_r2scan_ev": 0.67, "correction_included_in_hse06_ev": 0.35, "bonds_of_the_added_O": "Si at 1.65, Si at 1.66 Å", "shortest_new_or_shortened_unbridged_contacts_between_the_films_cations": ["Si87–Si92 at 2.41 Å"], "trapped_pairs": [{"what": "a pair of electrons", "mainly_on": [{"atom": "Si87", "share": 0.23, "from_the_added_atom_angstrom": 3.0, "bonds": "O at 1.66, N at 1.79, N at 1.90, Si at 2.42 Å"}, {"atom": "N34", "share": 0.19, "from_the_added_atom_angstrom": 5.2, "bonds": "Si at 1.68, Si at 1.72, Si at 1.95 Å"}, {"atom": "Si92", "share": 0.15, "from_the_added_atom_angstrom": 5.3, "bonds": "O at 1.67, N at 1.77, N at 1.95, N at 1.96, Si at 2.42 Å"}]}], "unpaired_electrons_tried_in_either_method": [0, 2], "starts": {"HSE06": 1, "r²SCAN": 22}, "largest_force_ev_per_angstrom": 0.012, "relaxed_positions_of_atoms_that_moved_over_0.15_angstrom": {"N7": [5.71, 7.41, 6.15], "N16": [0.4, 9.18, 6.95], "N28": [10.38, 7.88, 3.06], "N30": [2.7, 7.82, 6.07], "N34": [9.45, 8.06, 5.41], "O44": [9.05, 10.21, 6.9], "O49": [5.89, 7.17, 3.36], "Si76": [10.52, 7.6, 6.63], "Si87": [6.83, 7.69, 4.63], "Si90": [4.34, 8.4, 6.14], "Si92": [9.0, 7.05, 3.8], "Si105": [10.43, 10.25, 7.78], "Si106": [1.06, 8.35, 3.28], "O110": [4.55, 9.61, 5.02]}}], "notes_on_the_results": {"warnings": ["In Si₃N₄, in both HSE06 and r²SCAN, a longer search lowered a few sites of defects in place of N by 2 eV or more, as the network rebonded about them, so these formation energies are the least settled."]}}